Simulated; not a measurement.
{"formula": "Sr2PaVS6", "space_group": "P2_1/c", "property": "electric field gradients and quadrupole couplings", "method": {"name": "r²SCAN", "program": "dft", "known_error": "In our tests on 74 crystals, none a known magnet or with a U, 83 quadrupole couplings lay typically 10% from the measured ones, but small ones can be far off, and in four salts with nearly degenerate d orbitals Fe's Mössbauer splittings were mostly 1.6 to 3 times too large."}, "notes": ["The gradients are for atoms at rest. Vzz is the tensor's principal value of largest size. A coupling is the size of eQVzz/h, for the isotope's tabulated quadrupole moment Q (Stone, IAEA, INDC(NDS)-0833, 2021). A site's number counts its element's sites in the structure's order.", "Spin–orbit coupling is left out, which can move the gradients at and beside Pa. In our tests it moved some heavy elements' by next to nothing, and Bi's in Bi₂Se₃ by over half.", "The gradients are those of the magnetic state, whose order, uneven filling of the orbitals or slight distortion can give a site a gradient or an asymmetry that the structure's symmetry forbids. Where it makes a site's atoms differ, the largest is given. An NQR line leaves out the hyperfine field of that order, which would split it.", "The remaining notes are on the crystal's structure and ground state.", "Few compounds of Pa have been made, so a missing competing phase is likelier than usual.", "r²SCAN can choose the wrong magnetic order, or give one to a crystal that really has none."], "caution": "Some of these results are doubtful; see the notes after them.", "structure": {"cell": {"a": 6.775, "b": 7.142, "c": 11.822, "beta": 124.23}, "sites": [["Sr", "4e", 0.2754, 0.0732, 0.7529], ["Pa", "2a", 0, 0, 0], ["V", "2d", 0.5, 0, 0.5], ["S", "4e", 0.1704, 0.0182, 0.2607], ["S", "4e", 0.2528, 0.6907, 0.0464], ["S", "4e", 0.3572, 0.207, 0.0478]], "relaxed_in": "r²SCAN", "starting_structure": "a calculated one from the Alexandria database"}, "values": {"sites": {"Sr": {"Vzz_1e21_V_per_m2": -2.67, "asymmetry": 0.24, "isotope": "87Sr", "quadrupole_coupling_size_MHz": 19.7, "highest_NQR_line_MHz": 3.27}, "Pa": {"Vzz_1e21_V_per_m2": null}, "V": {"Vzz_1e21_V_per_m2": -6.45, "asymmetry": 0.26, "Vzz_axis": "at 78° to its shortest bond (to S)", "isotope": "51V", "quadrupole_coupling_size_MHz": 8.11, "highest_NQR_line_MHz": 1.73}, "S1": {"Vzz_1e21_V_per_m2": 2.34, "asymmetry": 0.69, "isotope": "33S", "quadrupole_coupling_size_MHz": 3.92, "highest_NQR_line_MHz": 2.11}, "S2": {"Vzz_1e21_V_per_m2": -3.27, "asymmetry": 0.42, "isotope": "33S", "quadrupole_coupling_size_MHz": 5.48, "highest_NQR_line_MHz": 2.82}, "S3": {"Vzz_1e21_V_per_m2": -2.6, "asymmetry": 0.52, "isotope": "33S", "quadrupole_coupling_size_MHz": 4.37, "highest_NQR_line_MHz": 2.28}}}, "ground_state": {"method": "r²SCAN", "program": "dft", "energy_above_hull_meV_per_atom": 3, "magnetic_order": "ferromagnetic"}, "notes_on_the_results": {"notes": ["In 10²¹ V/m², Vzz comes out as −7.97 (asymmetry 0.87) at Pa. That isn't given as a value, since the f shell may be partly filled, and this calculation can't be relied on for which of its orbitals are filled.", "By Löwdin's projections, V's d orbitals hold 3.57 electrons, and dxy + dx²−y² − (dxz + dyz)/2 − dz² is −0.53, with z along the axis of Vzz. These counts move charge from anions to cations, so they compare only between sites with like neighbours, and to about 0.03 electron. A positive imbalance makes Vzz more positive, but uneven p orbitals, which aren't counted, often outweigh it.", "Where the asymmetry is near 1, Vzz's sign and axis say little.", "The remaining notes are on the crystal's structure and ground state.", "Without a U, the gap in r²SCAN of a compound with moments on an open d shell can be several times too narrow."]}, "run_times": {"this_property": ["r²SCAN single point with electric field gradients (20 atoms, 128 k-points, spin-polarised): 2.0 min on 16 vCPUs (Intel Xeon).", "r²SCAN single point (20 atoms, 128 k-points, spin-polarised): 1.8 min on 16 vCPUs (Intel Xeon).", "Together these used 61 vCPU-minutes."]}}